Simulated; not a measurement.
{"property": "capture of carriers at a defect's level", "host": "β-Si₃N₄", "formula": "Si3N4", "space_group": "P6_3/m", "defect": "Ir on a site of Si", "symbol": "Ir_Si", "level": "(-1/-2)", "series": ["Capture at the levels of Ir_Si in β-Si₃N₄", "Capture at the (-1/-2) level of Ir_Si in β-Si₃N₄, alone and with a neighbouring defect", "Capture at the (-1/-2) level of defects on a site of Si in β-Si₃N₄", "Capture at the (-1/-2) level of Ir on a cation's site, in several hosts"], "method": "Every value is calculated by DFT, and not measured, in our plane-wave PAW DFT code. Each is under its method's name: the screened hybrid HSE06; DD-r²SCAN, which is r²SCAN with a share of 1/ε∞ = 0.248 of unscreened exact exchange; the middle-range hybrid HISS; or plain r²SCAN, whose gap is too narrow. The cell has 168 sites, on r²SCAN's lattice, with one mean-value k-point and smooth cutoffs centred on 480 eV (HSE06 and HISS) and 570 eV (DD-r²SCAN and r²SCAN). Each charge's start came from a search of many sites, shapes and spins in r²SCAN and HSE06. HSE06 relaxed those starts. To find two states that a downhill path joins, one charge's structure is then given the other charge and relaxed. Each method relaxed both states at those spins, and followed each along the line through the minima, with closed shells kept unpolarised. Lower electronic states were searched for at both minima's structures, and not at the other points. The points take a looser SCF tolerance than the default, which moved a test's energy by under 0.2 meV. Where the carrier leaves its orbital on the defect, the difference of the two curves is extended as a straight line. Levels have Kumagai and Oba's correction (Phys. Rev. B 89, 195205), and count from that method's own band edges. The ions beyond the cell are added, as a second vibration that a point charge displaces, to the relaxation energies, Huang–Rhys factors, light, barriers and cross-sections. Cross-sections follow Alkauskas, Yan and Van de Walle (Phys. Rev. B 90, 075202), on each method's anharmonic curves. All take HSE06's electron–phonon coupling with the bands within 26 meV of the edge, uncorrected for the cell's charge, and a point charge's Sommerfeld factor at HSE06's harmonic mean mass. That analysis is by our own code. There is no spin–orbit coupling, dispersion term, vibrational entropy or narrowing of the gap by vibrations.", "lab_check": {"result": "This kind missed most of the marks that were set before it was compared with measurements. Only its levels passed. The figures are HSE06's, mostly for Si, Ge and GaN, and no gate oxide or silicon nitride was checked.", "levels": "Passed in HSE06 and DD-r²SCAN, and missed in the other two. 55 of 57 were found, and missed by 0.13 eV on average (10% of the gap), and by up to 0.67. DD-r²SCAN's missed by 0.13, HISS's by 0.18 and r²SCAN's by 0.28. Differences within a host missed by 0.14 eV, which is 90% of their mean size, though those over 0.2 eV had the right sign in 93% of pairs. The only three in oxides (Ga₂O₃ and ZnO) were all about 0.4 eV too shallow (34 to 71% of their depth). HSE06's gaps of GaN and AlN are 8% too narrow, and the other hybrids' 5 to 16% too wide. Oxides' gaps may be further off.", "relaxation_energies": "Missed. 20 were too large by 0.17 eV on average (53% of the measured mean), as an offset and not a factor, and the other hybrids' were larger still. In GaN about 0.07 eV of that comes from how the measured ones are defined. Changes within a host were good to 28%, and those over 0.1 eV had the right sign in 96% of pairs. Ten phonon energies were 37% too low, largely as they leave out the ions beyond the cell.", "light": "Missed. All 16 energies were too low, by 0.45 eV on average (17%; DD-r²SCAN's missed by 12% and HISS's by 11%) and by up to 1.3 in ZnO, though changes over 0.2 eV within a host all had the right sign. Ten widths in GaN were within 11% on average, but their order was unreliable.", "cross_sections": "Missed badly. 30 of 44 got a value. The 16 that release under three times their relaxation energy were off by a median factor of 10, and by up to 10⁵. The other 14 were off by a median factor of about 6,000, and by up to 10¹⁰ or more, nearly all too low, as were all 7 at attractive centres.", "barriers": "Missed. The cross-sections' own had a value for only 11, which missed by 0.02 eV on average, or as much as their size. Of the 16 classical barriers on the curves, 8 were under 0.1 eV, and the rest were 0.12 to 2.3 eV. So a high barrier or a small cross-section here doesn't show that the real capture is slow."}, "known_error": "A random sample, of 69 levels of 25 defects, was repeated in HSE06 in a cell about twice as large, at one k-point. In gaps over 2 eV the levels moved by 0.3% of the gap on average, the relaxation energies by 1.5% of their mean and the barriers by 5% of theirs. In narrower gaps those were 1.3%, 7% and 27%, the last mostly in a few cases. Cross-sections typically moved under twofold, but at worst by over 10⁵ (in Ge). By the later, fuller set of those repeats, about one in nine distances between the minima, and one in seven Huang–Rhys factors, moved by 10% or more. Searching 26 crossings in all coordinates changed their barriers by about 20% of their mean, and lowered 5 by over 0.1 eV. In a small cell, VASP's HSE06 repeated 172 sums of the two relaxation energies to 0.3% of their mean in the wider gaps, and to 0.5% in the narrower. In one more it ended in another electronic state, and was 55% higher. A barrier that rests on an extended curve is rough. Searching 47 defects again, with three times the random moves, found a state that was over 0.1 eV lower at 5 of their 154 stable charges (3%), all in oxides.", "definitions": "Q is the mass-weighted distance along the straight line from the higher charge's minimum (x = 0) to the lower's (x = 1). A charge's relaxation energy is its energy at the other's structure above its own minimum. Its phonon energy is from the cell's curvature along Q about that minimum, and its Huang–Rhys factor counts the phonons in its relaxation. A barrier on the curves is the least classical energy at which the two states meet, with the carrier at its band's edge. Tunnelling or a crossing off the line can make a real activation energy far lower, and a repulsive centre's field adds to it. Marcus's is (released − λ)²/4λ, for the mean relaxation energy λ, where the two are within twofold. A capture is inverted if it releases more than the final charge's relaxation energy. Light's energies are vertical ones, between the level and that band's edge. They're given where they lie in the gap and both charges keep the carrier on the defect, and don't show that it glows. A width is at half height, for a Gaussian. It takes one vibration along the line for all those in the cell, and so is narrower than they would give wherever soft and stiff ones both take part. A cross-section is for direct capture by many phonons alone, into one final structure, and is the coefficient over √(3kT/m), with the density-of-states mass. It leaves out capture through excited or hydrogen-like states, other vibrations, Auger capture and light, so a real one can be far larger. The carrier is taken to be in its band, though many oxides trap holes by themselves. A host's atom between the sites, with an empty site beside it, has sometimes just swung aside by about 1 Å, with its bonds whole. A small v is a vacancy.", "notes_with_values_in_HSE06_unless_they_name_another_method": ["Some of these results are doubtful; see the notes after them."], "band_gap_eV": {"HSE06": 5.77, "DD-r²SCAN": 6.95, "HISS": 6.62, "r²SCAN": 4.99}, "level_above_valence_band_eV": {"HSE06": 3.96, "DD-r²SCAN": 4.58, "HISS": 4.55, "r²SCAN": 3.38}, "distance_between_the_minima_u½Å": {"HSE06": 3.53, "DD-r²SCAN": 4.34, "HISS": 3.36, "r²SCAN": 4.52}, "longest_move_of_an_atom_Å": {"HSE06": 0.31, "DD-r²SCAN": 0.36, "HISS": 0.3, "r²SCAN": 0.36}, "part_of_each_relaxation_energy_from_ions_beyond_the_cell_eV": 0.21, "states": [{"charge": -1, "net_spin_μB": 2, "structure_in_HSE06": "One Ir lies 0.35 Å from a 4-fold site of Si, with 5 N at 1.94 to 2.51 Å.", "relaxation_energy_eV": {"HSE06": 0.84, "DD-r²SCAN": 0.86, "HISS": 0.86, "r²SCAN": 0.83}, "phonon_energy_meV": {"HSE06": 19, "DD-r²SCAN": 17, "HISS": 20, "r²SCAN": 16}, "Huang_Rhys_factor": {"HSE06": 35.0, "DD-r²SCAN": 41.0, "HISS": 34.0, "r²SCAN": 41.0}}, {"charge": -2, "net_spin_μB": 1, "structure_in_HSE06": "One Ir lies 0.49 Å from a 4-fold site of Si, with 5 N at 2.01 to 2.43 Å.", "relaxation_energy_eV": {"HSE06": 0.82, "DD-r²SCAN": 0.79, "HISS": 0.83, "r²SCAN": 0.77}, "phonon_energy_meV": {"HSE06": 24, "DD-r²SCAN": 23, "HISS": 25, "r²SCAN": 22}, "Huang_Rhys_factor": {"HSE06": 27.0, "DD-r²SCAN": 27.0, "HISS": 27.0, "r²SCAN": 28.0}}], "electron_capture": {"reaction": "Ir_Si(-1) + e⁻ → Ir_Si(-2)", "centre": "repulsive", "energy_released_eV": {"HSE06": 1.81, "DD-r²SCAN": 2.38, "HISS": 2.07, "r²SCAN": 1.61}, "barrier_rests_on_an_extended_curve_in": "HSE06 and HISS", "barrier_on_the_curves_eV": {"HSE06": "0.2 to 0.6, by where the extension begins", "DD-r²SCAN": "not found, as the level stops moving", "HISS": "0.4 to 0.8, by where the extension begins", "r²SCAN": "not found, as the level stops moving"}, "Marcus's_barrier_eV": {"HSE06": 0.29, "DD-r²SCAN": 0.73, "HISS": 0.45, "r²SCAN": 0.2}, "emitted_light_eV": {"HSE06": 0.99, "DD-r²SCAN": 1.59, "HISS": 1.24, "r²SCAN": 0.84}, "its_width_at_0_K_eV": {"DD-r²SCAN": 0.4}, "absorbed_light_that_frees_the_carrier_eV": {"HSE06": 2.65, "DD-r²SCAN": 3.23, "HISS": 2.93, "r²SCAN": 2.44}, "no_cross_section": "The curves give none."}, "hole_capture": {"reaction": "Ir_Si(-2) + h⁺ → Ir_Si(-1)", "centre": "attractive", "energy_released_eV": {"HSE06": 3.96, "DD-r²SCAN": 4.58, "HISS": 4.55, "r²SCAN": 3.38}, "barrier_rests_on_an_extended_curve_in": "HSE06, DD-r²SCAN, HISS and r²SCAN", "barrier_on_the_curves_eV": {"HSE06": "over 2.5", "DD-r²SCAN": "over 2.5", "HISS": "over 2.5", "r²SCAN": "over 2.5"}, "Marcus's_barrier_eV": {"HSE06": "over 2.5", "DD-r²SCAN": "over 2.5", "HISS": "over 2.5", "r²SCAN": 2.06}, "emitted_light_eV": {"HSE06": 3.12, "DD-r²SCAN": 3.72, "HISS": 3.7, "r²SCAN": 2.55}, "its_width_at_0_K_eV": {"HSE06": 0.48, "DD-r²SCAN": 0.47, "HISS": 0.49, "r²SCAN": 0.46}, "absorbed_light_that_frees_the_carrier_eV": {"HSE06": 4.78, "DD-r²SCAN": 5.36, "HISS": 5.39, "r²SCAN": 4.15}, "doubts_on_the_cross_section": "In HSE06 the capture releases over three times its relaxation energy, where one vibration gives far too little, and other routes usually take over. An attractive centre often captures much faster through its hydrogen-like states.", "direct_multiphonon_cross_section_at_300_K_cm²": {"HSE06": "under 1e-24", "DD-r²SCAN": "under 1e-24", "HISS": "under 1e-24", "r²SCAN": "under 1e-24"}, "in_HSE06": {"coupling_eV_per_u½Å": 0.053, "coupling_taken_at": "Ir_Si(-2)", "Sommerfeld_factor_at_300_K": 41.0}}, "agreement_between_methods": {"the_level_lies": {"in the gap's upper half": "HSE06, DD-r²SCAN, HISS and r²SCAN"}, "the_electron's_capture_is": {"inverted": "HSE06, DD-r²SCAN, HISS and r²SCAN"}, "the_hole's_capture_is": {"inverted": "HSE06, DD-r²SCAN, HISS and r²SCAN"}, "range_of_λ_among_the_hybrids_as_percent_of_its_mean": 3}, "atoms_in_HSE06": {"orbital_that_takes_the_carrier": "By Löwdin's projections at x = 0.5 and one k-point, which can make like atoms differ, it has 62% on Ir1 (mostly d), 12% on N1 (mostly p) and 9% on N3 (mostly p), and 1% on the half of the atoms that is furthest from the defect.", "bonds_and_near_distances_that_change_most_Å_from_-1_to_-2": ["N2–Ir1 2.024 → 2.139", "N5–Ir1 2.513 → 2.425", "N4–Ir1 2.033 → 2.109", "N1–Ir1 1.941 → 2.007", "Si2–N1 1.662 → 1.630", "Si1–N3 1.659 → 1.632"], "columns": "atom | place at x = 0, in Å from the defect's middle | move to x = 1, in Å | moments at x = 0 and 1, in μB | Bader charges likewise", "nearest_atoms": ["Ir1 | 0.00 0.00 0.00 | 0.05 -0.10 0.17 | 1.20 0.63 | 1.10 0.76", "N1 | -0.58 -1.85 0.02 | -0.05 -0.09 -0.30 | 0.18 0.04 | -2.03 -2.15", "N2 | 0.60 0.90 -1.71 | 0.03 -0.09 0.04 | 0.12 0.09 | -2.12 -2.19", "N3 | 0.60 0.89 1.72 | -0.07 0.25 0.00 | 0.12 0.02 | -2.12 -2.18", "N4 | -1.84 0.86 0.01 | 0.00 -0.03 0.03 | 0.03 0.00 | -2.03 -2.11", "N5 | 2.11 -1.37 0.01 | 0.00 -0.01 0.01 | 0.00 0.00 | -2.29 -2.30", "Si1 | 1.98 1.79 1.50 | 0.00 0.05 -0.02 | 0.03 0.01 | 3.19 3.19", "Si2 | -2.19 -2.30 0.01 | -0.01 -0.01 -0.05 | 0.04 0.01 | 3.20 3.20"]}, "curves_in_HSE06": {"columns": "x | Q in u½Å | the cell's energy in eV above its own minimum, of Ir_Si(-1) | of Ir_Si(-2). Brackets mark a point that the curve leaves out, as one charge's electrons are changing their state there or before it, and a dash one that wasn't obtained.", "points": ["-1.71 | -6.02 | 2.614 | –", "-1.33 | -4.70 | 1.431 | –", "-0.98 | -3.45 | 0.679 | –", "-0.51 | -1.81 | 0.154 | (0.920)", "0.00 | 0.00 | 0.000 | (0.613)", "0.25 | 0.88 | 0.032 | 0.389", "0.50 | 1.76 | 0.137 | 0.188", "0.75 | 2.64 | 0.332 | 0.051", "1.00 | 3.53 | 0.633 | 0.000", "1.42 | 5.02 | 1.418 | 0.166", "1.79 | 6.33 | 2.401 | 0.618", "2.17 | 7.66 | (3.665) | 1.412", "2.57 | 9.05 | – | 2.607"]}, "host_crystal": {"primitive_cell_Å": ["0.0000 0.0000 -2.9061", "3.8027 -6.5865 0.0000", "-7.6055 0.0000 0.0000"], "supercell_matrix": [[0, 2, 1], [0, 1, -1], [-4, -1, 0]], "nearest_image_Å": 13.2, "means_over_directions_in_r²SCAN": {"optical_permittivity": 4.02, "static_permittivity": 7.75, "mean_longitudinal_optical_phonon_meV": 130}, "masses_of_one_band_and_valley_in_HSE06": {"electron": {"density_of_states": 0.71, "harmonic_mean": 0.47}, "hole": {"density_of_states": 1.0, "harmonic_mean": 0.96}}}, "notes_on_the_results": {"notes_with_values_in_HSE06_unless_they_name_another_method": ["In the search for starts Ir_Si(-1) had another spin within 0.1 eV, so its spin is undecided.", "In the search for starts Ir_Si(-2) had another spin within 0.1 eV, so its spin is undecided.", "In HSE06 and HISS the range of the electron's barrier includes an extension from a point at which two orbitals seem to mix, which tends to be too high.", "In HSE06, HISS and r²SCAN the carrier changes its orbital on the defect between the minima. The curves keep to one orbital, so barriers beyond that change are less sure.", "In DD-r²SCAN and r²SCAN the level stops moving along the line before it reaches the conduction band. An excited state, which an extended curve may follow, or other motions could still take it there, so this doesn't show that electrons are captured slowly."]}, "run_times": ["HSE06 relaxation and search for lower electronic states in our DFT code, 3 runs (168 atoms): 23 to 38 s each on one H200.", "HSE06 in our DFT code: both charges' relaxations, the points of both curves, and the searches for lower electronic states (168 atoms): 192 s on one H200.", "HSE06 relaxation of the perfect supercell, and band edges in the primitive cell, in our DFT code (168 atoms): 27 s on one H200.", "HSE06 electron–phonon couplings with the band edges in our DFT code (168 atoms): 118 s on one H200.", "DD-r²SCAN in our DFT code: both charges' relaxations, the points of both curves, and the searches for lower electronic states (168 atoms): 327 s on one H200.", "DD-r²SCAN relaxation of the perfect supercell, and band edges in the primitive cell, in our DFT code (168 atoms): 15 s on one H200.", "HISS in our DFT code: both charges' relaxations, the points of both curves, and the searches for lower electronic states (168 atoms): 255 s on one H200.", "HISS relaxation of the perfect supercell, and band edges in the primitive cell, in our DFT code (168 atoms): 37 s on one H200.", "r²SCAN in our DFT code: both charges' relaxations, the points of both curves, and the searches for lower electronic states (168 atoms): 823 s on 32 vCPUs (AMD EPYC).", "r²SCAN relaxation of the perfect supercell, and band edges in the primitive cell, in our DFT code (168 atoms): 10 s on 32 vCPUs (AMD EPYC)."]}